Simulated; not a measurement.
{"formula": "SrSb2", "space_group": "P2_1/m", "property": "phonon-limited electrical resistivity", "method": {"name": "An attempt at harmonic phonons and their coupling to the electrons by linear response in r²SCAN, without spin–orbit coupling", "program": "dft", "known_error": "In our tests it gave 0.35 to 1.6 times the measured resistivities of 37 compounds, and typically 0.85 times."}, "notes": ["The run wasn't on the structure given, but on the one to which it relaxes again in r²SCAN without dispersion forces."], "caution": "The crystal's structure or ground state is in some doubt; see the notes after the results.", "values": {"resistivity_300K_microohm_cm": null}, "structure": {"cell": {"a": 4.908, "b": 4.296, "c": 9.224, "beta": 100.86}, "sites": [["Sr", "2e", 0.1016, 0.25, 0.2145], ["Sb", "2e", 0.4371, 0.25, 0.8909], ["Sb", "2e", 0.6883, 0.25, 0.4808]], "relaxed_in": "r²SCAN+rVV10", "starting_structure": "a calculated one from the Materials Project"}, "ground_state": {"method": "r²SCAN+rVV10", "program": "dft", "energy_above_hull_meV_per_atom": 0, "magnetic_order": "none"}, "notes_on_the_results": {"notes": ["No value is given. On its mesh of k-points, and without spin–orbit coupling, r²SCAN gives it a gap of about 0.3 eV, so the linear response wasn't started. The crystal may be a semiconductor, or a semimetal whose small pockets that mesh misses.", "The remaining notes are on the crystal's structure and ground state.", "Learned potentials relaxed some other structures of this formula and put them higher, and DFT didn't calculate them, so one may still be lower.", "The ground state's bands, in r²SCAN+rVV10, touch or overlap only slightly, and that functional can close a real gap."]}, "run_times": {"this_property": ["r²SCAN single point, 2 runs (6 atoms): 10 s (48 k-points) and 10 s (210 k-points) on 4 vCPUs.", "r²SCAN relaxation (6 atoms, 96 k-points, 7 steps): 13 s on 4 vCPUs (Intel Xeon).", "Together these used 2.2 vCPU-minutes."]}}